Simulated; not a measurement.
{"fragment": "Si2Cl6", "formula": "Si2Cl6", "face": "NbSi₂(10-12)", "about": "Part of a network of reactions for the thermal atomic layer deposition of NbSi2 on itself. The slab was cut from the crystal at rev-vdW-DF2's lattice (a = 4.810, c = 6.607 Å), and is 7.6 Å thick, with its lowest 52% of atoms held and Si outermost. In rev-vdW-DF2 it had the lowest surface energy, by only 1 to 3%, of 24 endings of 6 low-index faces that aren't polar, each in its smallest cell, at chemical potentials midway between those of the film's equilibria with its two neighbouring solids. In rev-vdW-DF2's tests of this slab with Cl, CO and an adatom, a finer k-mesh than the energies' moved an energy of adsorption by up to 0.006 eV (0.5%), a wider cell (where the site was the same) by 0.01 eV (1.0%), and more held layers by 0.03 eV (2.5%), where the percentages are of those energies' mean size.", "method": "Plane-wave PAW DFT. rev-vdW-DF2 made the structures and vibrations, from starts that learned potentials proposed, and r²SCAN+rVV10, optB88-vdW and RPBE are single points on those structures. optB88-vdW is close kin to rev-vdW-DF2, so their agreement shows little, and RPBE has no dispersion, so it binds large fragments too weakly. A star marks what is adsorbed. Each fragment is alone in its cell on a clean face, where a film that grows is crowded and rough. Energies are electronic, with no zero-point energy unless they say so. The slab is Nb27Si60, with its lowest 45 atoms held, in a cell of 1.53 nm² by 27.5 Å, with a dipole correction. Its k-mesh is 2×2 shifted for structures and 3×3 shifted for energies, which are extrapolated from a Gaussian smearing of 0.2 eV. Each energy had a search for lower electronic states. rev-vdW-DF2's also tested for a magnet, and the other methods have spin only where it found one. Free molecules and solids were relaxed in rev-vdW-DF2 too, in cells and meshes of their own, and each method has one cutoff for them and the slab. Atoms count as bonded within 1.22 times the sum of their covalent radii plus 0.1 Å, and hollows of different stacking aren't told apart. Wavenumbers are with the slab held still, so by the reduced mass the stretch of a bond to one of its atoms is too low, by up to about half where that atom is much the lighter.", "search": "The learned potential PET-MAD relaxed 112 starts, which were made by bringing the free molecule down onto the face, so a form that lies behind a barrier isn't among them. It then tried 96 changes to the lowest. Another learned potential relaxed 144 more starts. DFT relaxed 5 of the proposed structures.", "known_errors": ["Against 9 binding energies of H, O and small molecules on Ru, Rh and Ir, derived from measurements, the mean absolute error was 0.33 eV (29% of the mean size) in rev-vdW-DF2, 0.49 (43%) in r²SCAN+rVV10, 0.33 (29%) in optB88-vdW and 0.29 (25%) in RPBE. In rev-vdW-DF2, all of them were too strong. RPBE's error is mostly that of NH₃ and two alkanes, which it binds too weakly or not at all. In rev-vdW-DF2, 7 differences between them of over 0.2 eV (0.61 on average) were 25% off, and 100% had the right sign. So rev-vdW-DF2 missed our pass mark (0.2 eV and 25%, with differences under 50% off and 85% right in sign). Trends between faces are barely tested. No measured case had a halogen, a precursor or a large ligand, or was on Mo or a compound.", "A random 75 early fragments were searched again, about three times as hard and from another seed. In rev-vdW-DF2 that found a state over 0.1 eV lower (3% of a mean formation energy) in 6 of them, by at most 0.8 eV. The larger ones among them had had about 50 to 65 starts on PET-MAD, where later ones have 112."], "adsorption_energy_eV": {"reaction": "Si2Cl6(g) → Si2Cl6*", "rev-vdW-DF2": -0.52, "r²SCAN+rVV10": -0.54, "optB88-vdW": -0.67, "RPBE": 0.43, "range": "1.10 eV, 204% of their mean size (0.15 eV without RPBE)", "signs": "differ, but only by RPBE's"}, "formation_energy_eV": {"reaction": "6 HCl(g) + 2 SiH4(g) → Si2Cl6* + 7 H2(g)", "rev-vdW-DF2": -5.27, "r²SCAN+rVV10": -5.46, "optB88-vdW": -5.58, "RPBE": -3.58, "range": "2.00 eV, 40% of their mean size (0.31 eV without RPBE)", "signs": "agree"}, "desorption": {"about": "Whole, by detailed balance with an ideal gas, assuming that every collision sticks with no barrier, on 15 sites a nm². It may react sooner. The adsorbate's atoms vibrate harmonically on a rigid slab, with imaginary modes and those under 50 cm⁻¹ raised to that, which understates the entropy of what is loosely bound.", "°C": [200, 300, 400], "rev-vdW-DF2_zero_point_change_on_adsorbing_eV": 0.02, "free_energy_of_adsorption_at_10_Pa_eV": {"rev-vdW-DF2": [0.79, 1.05, 1.31], "r²SCAN+rVV10": [0.77, 1.03, 1.29], "optB88-vdW": [0.64, 0.9, 1.16]}, "log10_rate_constant_per_s": {"rev-vdW-DF2": [12.1, 12.9, 13.4], "r²SCAN+rVV10": [11.9, 12.7, 13.3], "optB88-vdW": [10.6, 11.6, 12.3], "range": [1.5, 1.3, 1.1]}, "unbound_at_this_structure_or_too_weakly_bound_for_a_rate_in": ["RPBE"]}, "in_rev-vdW-DF2": {"bonded": "no bond to the slab", "bonds_to_the_slab_Å": "none, and the nearest contact is 3.61 Å", "own_bonds_Å": {"Cl1–Si2": 2.05, "Si2–Cl3": 2.05, "Si2–Cl4": 2.05, "Si2–Si5": 2.37, "Si5–Cl6": 2.05, "Si5–Cl7": 2.05, "Si5–Cl8": 2.05}, "bader_charge_e": -0.08, "bader_charges_e": {"Cl1": -0.74, "Si2": 2.14, "Cl3": -0.71, "Cl4": -0.73, "Si5": 2.15, "Cl6": -0.74, "Cl7": -0.71, "Cl8": -0.74}, "work_function_eV": {"clean": 4.98, "with_it": 4.88}, "largest_move_of_a_slab_atom_Å": 0.02, "wavenumbers_cm-1": "10 12 20 22 32 34 37 79 80 114 116 129 162 167 195 198 226 324 429 555 560 562 578 581", "poses_and_their_eV_above_it_on_the_structures_mesh": [["no bond to the slab", 0.0], ["no bond to the slab", 0.1]], "structure_Å": "Cl1 0.00 0.00 2.89; Si2 1.68 0.65 3.88; Cl3 1.65 -0.10 5.79; Cl4 3.35 -0.07 2.92; Si5 1.73 3.01 3.96; Cl6 3.36 3.73 2.93; Cl7 1.87 3.62 5.91; Cl8 0.02 3.79 3.14"}, "run_times": ["a search for a fragment's poses with the learned potential PET-MAD (95 atoms): 624 s on 16 vCPUs (AMD EPYC).", "relaxations with a learned potential, and not DFT (95 atoms): 9 s on one shared H100.", "rev-vdW-DF2 relaxation of a slab, 6 runs (87 to 95 atoms): 33 to 457 s each on 16 vCPUs (AMD EPYC, Intel Xeon).", "rev-vdW-DF2 single point on a slab, with a search for lower electronic states, 3 runs (87 to 95 atoms): 26 to 355 s each on 16 vCPUs (AMD EPYC).", "r²SCAN+rVV10 single point on a slab, with a search for lower electronic states, 2 runs (87 to 95 atoms): 167 to 226 s each on 16 vCPUs (AMD EPYC).", "optB88-vdW single point on a slab, with a search for lower electronic states, 2 runs (87 to 95 atoms): 63 to 69 s each on 16 vCPUs (AMD EPYC).", "RPBE single point on a slab, with a search for lower electronic states, 2 runs (87 to 95 atoms): 49 to 68 s each on 16 vCPUs (AMD EPYC).", "rev-vdW-DF2 force constants of an adsorbate by finite differences in the DFT code, 2 runs (95 atoms): 605 to 744 s each on 16 vCPUs (AMD EPYC)."]}